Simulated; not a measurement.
{"fragment": "O", "formula": "O", "covered_by": "acac*, 3 in the cell, or 1.9 a nm²", "abbreviations": {"acac": "acetylacetonate, C5H7O2"}, "face": "Ru(0001)", "about": "Part of a network of reactions for the thermal atomic layer deposition of Ru on itself. The slab was cut from the crystal at rev-vdW-DF2's lattice (a = 2.711, c = 4.276 Å), and is 6.4 Å thick, with its lowest 50% of atoms held. In rev-vdW-DF2's tests of this slab with Cl, CO and an adatom, a finer k-mesh than the energies' moved an energy of adsorption by up to 0.01 eV (0.5%), a wider cell (where the site was the same) by 0.01 eV (0.6%), and more held layers by 0.07 eV (3.3%), where the percentages are of those energies' mean size.", "method": "Plane-wave PAW DFT in our DFT code. rev-vdW-DF2 made the structures and vibrations, from starts that learned potentials proposed, and r²SCAN+rVV10, optB88-vdW and RPBE are single points on those structures. optB88-vdW is close kin to rev-vdW-DF2, so their agreement shows little. RPBE has no dispersion, so it binds large fragments too weakly, to the slab and to each other. A star marks what is adsorbed. Energies are electronic, with no zero-point energy unless they say so. PET-MAD ran with D3 dispersion. The slab is Ru100, with its lowest 50 atoms held, in a cell of 1.59 nm² by 25 Å, with a dipole correction. Its k-mesh is 2×2 shifted for structures and 3×3 shifted for energies, which are extrapolated from a Gaussian smearing of 0.2 eV. Each energy had a search for lower electronic states. rev-vdW-DF2's also tested for a magnet, and the other methods have spin only where it found one. In a bond or a structure the slab's atoms are marked (s) and the layer's (l), and z is from the slab's highest atom under the layer alone. Atoms count as bonded within 1.22 times the sum of their covalent radii plus 0.1 Å, and hollows of different stacking aren't told apart. Wavenumbers are with the slab held still, so by the reduced mass the stretch of a bond to one of its atoms is too low, by up to about half where that atom is much the lighter. The layer is held still too, so the stretch of a heavy atom's bond to one of its light atoms can be several times too low. The layer's copies are spectators, and whatever the equation names is added to them. Every structure has that same count, which stay whole on the slab but are arranged anew, and its energy is taken against the layer alone, as its own search arranged it, which needn't be the lowest way. What is added can squeeze the spectators into the rest of a small cell, which can cost more than on a wide face at this coverage. Only a metal atom that is added, bare or in a complex, may bond to spectators, and not if one of its ligands is their like. Any other bond to one counts as another species, and so as another step. Whether such a layer would form, or last at a process's temperature, isn't tested here.", "the_layer_alone_in_rev-vdW-DF2": {"copies_by_their_bonds": {"C to 1 Ru (×2); C to 2 Ru; O to 2 Ru (×2)": 3}}, "known_errors": ["Against 9 binding energies of H, O and small molecules on Ru, Rh and Ir, derived from measurements, the mean absolute error was 0.33 eV (29% of the mean size) in rev-vdW-DF2, 0.49 (43%) in r²SCAN+rVV10, 0.33 (29%) in optB88-vdW and 0.29 (25%) in RPBE. In rev-vdW-DF2, all of them were too strong. RPBE's error is mostly that of NH₃ and two alkanes, which it binds too weakly or not at all. In rev-vdW-DF2, 7 differences between them of over 0.2 eV (0.61 on average) were 25% off, and 100% had the right sign. So rev-vdW-DF2 missed our pass mark (0.2 eV and 25%, with differences under 50% off and 85% right in sign). Trends between faces are barely tested. No measured case had a halogen, a precursor or a large ligand, or was on Mo or a compound.", "That check is of clean faces. Among spectators only two values were checked, water's binding among O on Ru and CO's barrier to burning among O on Rh (with 0.44 of a layer, against the measured 0.5), and the mean absolute error was 0.18 eV (20% of the mean size) in rev-vdW-DF2, 0.33 (37%) in r²SCAN+rVV10, 0.18 (21%) in optB88-vdW and 0.27 (30%) in RPBE. These are too few for a pass.", "A lower arrangement may exist. A fragment that is no step's reactant has seldom had such a start.", "Of 161 random states and tops on covered faces, a search twice as long from another seed found one lower by over 0.1 eV for 29 (18%), by 1.12 eV at most, and only a higher one for 25. It found one for 1 of the 2 that had none.", "In 14 random cases with no spin in the narrower cells, VASP's r²SCAN+rVV10 gave the saddles' heights over their two ends within 0.008 eV of this program's on average (1.0% of their mean size), and 0.04 eV at worst."], "search": "The learned potential PET-MAD relaxed 56 starts, and then 32 changes to the lowest. Another learned potential relaxed the lowest again. DFT relaxed 4 of the proposed structures.", "reaction": "H2O(g) → O* + H2(g)", "its_energy_eV": {"covered": {"rev-vdW-DF2": -0.39, "r²SCAN+rVV10": -0.52, "optB88-vdW": -0.49, "RPBE": 0.1, "range": "0.62 eV, 165% of their mean size (0.13 eV without RPBE)", "signs": "differ, but only by RPBE's"}, "clean": {"rev-vdW-DF2": -0.63, "r²SCAN+rVV10": -0.72, "optB88-vdW": -0.68, "RPBE": -0.18}}, "rise_from_the_clean_face_eV": {"rev-vdW-DF2": 0.24, "r²SCAN+rVV10": 0.2, "optB88-vdW": 0.2, "RPBE": 0.28, "range": "0.08 eV, 35% of their mean size (0.04 eV without RPBE)", "signs": "agree"}, "in_rev-vdW-DF2": {"bonded": "O to 3 Ru", "bonded_on_the_clean_face": "O to 3 Ru", "bonds_to_the_slab_Å": {"O1–Ru(s)": [2.0, 2.0, 2.01]}, "bader_charge_e": -0.88, "work_function_eV": {"the_layer_alone": 4.08, "with_it": 4.16}, "wavenumbers_cm-1": "374 381 459", "to_the_nearest_spectators_Å": ["O1–H(l) 2.79", "O1–O(l) 3.46", "O1–O(l) 3.50"], "structure_Å": "O1 0.00 0.00 1.08; Ru(s) -1.40 -0.84 -0.08; Ru(s) 0.00 1.64 -0.07; Ru(s) 1.42 -0.83 -0.07; H(l) -2.14 0.55 2.79; O(l) 2.88 1.73 1.92; O(l) 0.15 -3.39 1.93"}, "notes": ["Some of the clean face's values are from a cell of another width."], "run_times": ["a search for a fragment's layers with the learned potential PET-MAD (226 atoms): 8,138 s on 16 vCPUs (AMD EPYC).", "anneals by molecular dynamics, and relaxations with a learned potential, and not DFT (142 atoms): 126 s on one shared H100.", "relaxations with a learned potential, and not DFT, 2 runs (142 to 143 atoms): 2 to 3 s each on one shared H100.", "rev-vdW-DF2 relaxation of a slab in our DFT code, 8 runs (142 to 143 atoms): 191 to 1,395 s each on 16 vCPUs (AMD EPYC, Intel Xeon).", "rev-vdW-DF2 single point on a slab in our DFT code, with a search for lower electronic states, 4 runs (142 to 143 atoms): 81 to 1,319 s each on 16 vCPUs (AMD EPYC, Intel Xeon).", "a search for a fragment's poses with the learned potential PET-MAD (101 atoms): 40 s on 16 vCPUs (AMD EPYC).", "a search for a fragment's poses among spectators with the learned potential PET-MAD (143 atoms): 377 s on 16 vCPUs (AMD EPYC).", "r²SCAN+rVV10 single point on a slab in our DFT code, with a search for lower electronic states, 2 runs (142 to 143 atoms): 417 to 845 s each on 16 vCPUs (AMD EPYC, Intel Xeon).", "optB88-vdW single point on a slab in our DFT code, with a search for lower electronic states, 2 runs (142 to 143 atoms): 172 to 363 s each on 16 vCPUs (AMD EPYC, Intel Xeon).", "RPBE single point on a slab in our DFT code, with a search for lower electronic states, 2 runs (142 to 143 atoms): 118 to 133 s each on 16 vCPUs (AMD EPYC).", "rev-vdW-DF2 force constants of an adsorbate by finite differences in our DFT code (143 atoms): 441 s on 16 vCPUs (Intel Xeon)."]}